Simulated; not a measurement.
{"series": "The ions of HfH₃₋ₙFₙ, in the gas", "what_changes": "the number of H ligands that F replaces, n", "about": "These values are gathered from the members' own records, and the series may have further members that aren't given here. A pair of members is compared in the methods that have both. The methods disagree on it if two put it in opposite orders, each by more than any stated margin, and it's otherwise too close to tell if one is within that margin. Signs are counted likewise. A percentage is null where the mean size is within the margin. Agreement between methods doesn't show that they're right.", "quantities": [{"quantity": "the vertical ionisation energy, in eV", "methods_and_checks": ["Single points in PySCF, in a triple-zeta basis with diffuse functions (quadruple zeta for CCSD(T)), on ωB97X-D3(BJ) structures, with a shared spin–orbit shift and, unless the value is vertical, zero-point energy. A member may never have been made. The check that follows covers only the members that are marked as within it. On 24 measured vertical ionisation energies of transition metals' compounds (d⁰ and d¹⁰ halides and oxides, metallocenes and two carbonyls), ωB97M-V is off by a mean of 0.22 eV (2.3%), which passes the limit of 5% that was set beforehand, as do its trends."], "members": [{"member": "HfH3", "ωB97M-V": 7.7, "PBE0-D3(BJ)": 7.78, "r²SCAN-D4": 7.91, "B2GP-PLYP-D3(BJ)": 7.74, "CCSD(T)": 7.69}, {"member": "HfH2F", "note": "HfH2F keeps 1 imaginary mode, of up to 115i cm⁻¹, which pushing the atoms that way didn't remove.", "ωB97M-V": 7.94, "PBE0-D3(BJ)": 8.04, "r²SCAN-D4": 8.15, "B2GP-PLYP-D3(BJ)": 7.97, "CCSD(T)": 7.92}, {"member": "HfHF2", "ωB97M-V": 8.11, "PBE0-D3(BJ)": 8.22, "r²SCAN-D4": 8.3, "B2GP-PLYP-D3(BJ)": 8.15, "CCSD(T)": 8.1}, {"member": "HfF3", "ωB97M-V": 8.34, "PBE0-D3(BJ)": 8.46, "r²SCAN-D4": 8.49, "B2GP-PLYP-D3(BJ)": 8.38, "CCSD(T)": 8.32}], "agreement": {"margin": 0.05, "all methods": {"on_each_member's_sign": {"agree": 4, "disagree": 0}, "on_each_pair's_order": {"agree": 6, "disagree": 0}}, "PBE0-D3(BJ) against ωB97M-V": {"on_each_member's_sign": {"agree": 4, "disagree": 0}, "on_each_pair's_order": {"agree": 6, "disagree": 0}, "mean_difference": 0.103, "mean_absolute_difference_as_percent_of_the_mean_size": 1.3, "mean_absolute_difference_in_changes_between_members_as_percent_of_their_mean_size": 6.2}, "r²SCAN-D4 against ωB97M-V": {"on_each_member's_sign": {"agree": 4, "disagree": 0}, "on_each_pair's_order": {"agree": 6, "disagree": 0}, "mean_difference": 0.19, "mean_absolute_difference_as_percent_of_the_mean_size": 2.4, "mean_absolute_difference_in_changes_between_members_as_percent_of_their_mean_size": 9.6}, "B2GP-PLYP-D3(BJ) against ωB97M-V": {"on_each_member's_sign": {"agree": 4, "disagree": 0}, "on_each_pair's_order": {"agree": 6, "disagree": 0}, "mean_difference": 0.0375, "mean_absolute_difference_as_percent_of_the_mean_size": 0.5, "mean_absolute_difference_in_changes_between_members_as_percent_of_their_mean_size": 1.4}, "CCSD(T) against ωB97M-V": {"on_each_member's_sign": {"agree": 4, "disagree": 0}, "on_each_pair's_order": {"agree": 6, "disagree": 0}, "mean_difference": -0.015, "mean_absolute_difference_as_percent_of_the_mean_size": 0.2, "mean_absolute_difference_in_changes_between_members_as_percent_of_their_mean_size": 1.9}}}, {"quantity": "the adiabatic ionisation energy, in eV", "methods_and_checks": ["Single points in PySCF, in a triple-zeta basis with diffuse functions (quadruple zeta for CCSD(T)), on ωB97X-D3(BJ) structures, with a shared spin–orbit shift and, unless the value is vertical, zero-point energy. A member may never have been made. Each ion has the lowest form that any start reached. Other isomers weren't searched for, and may lie lower. The check that follows covers only the members that are marked as within it. On 23 measured adiabatic ionisation energies of transition metals' compounds (small oxides, carbonyls, Cp compounds and three monofluorides), ωB97M-V is off by a mean of 0.22 eV (2.9%), which passes the limit of 5% that was set beforehand, as do its trends."], "members": [{"member": "HfH3", "ωB97M-V": 7.31, "PBE0-D3(BJ)": 7.35, "r²SCAN-D4": 7.45, "B2GP-PLYP-D3(BJ)": 7.31, "CCSD(T)": 7.31}, {"member": "HfH2F", "note": "HfH2F keeps 1 imaginary mode, of up to 115i cm⁻¹, which pushing the atoms that way didn't remove.", "ωB97M-V": 7.43, "PBE0-D3(BJ)": 7.46, "r²SCAN-D4": 7.51, "B2GP-PLYP-D3(BJ)": 7.44, "CCSD(T)": 7.44}, {"member": "HfHF2", "ωB97M-V": 7.66, "PBE0-D3(BJ)": 7.7, "r²SCAN-D4": 7.72, "B2GP-PLYP-D3(BJ)": 7.69, "CCSD(T)": 7.68}, {"member": "HfF3", "ωB97M-V": 7.99, "PBE0-D3(BJ)": 8.05, "r²SCAN-D4": 8.05, "B2GP-PLYP-D3(BJ)": 8.05, "CCSD(T)": 8.03}], "agreement": {"margin": 0.05, "all methods": {"on_each_member's_sign": {"agree": 4, "disagree": 0}, "on_each_pair's_order": {"agree": 6, "disagree": 0}}, "PBE0-D3(BJ) against ωB97M-V": {"on_each_member's_sign": {"agree": 4, "disagree": 0}, "on_each_pair's_order": {"agree": 6, "disagree": 0}, "mean_difference": 0.0425, "mean_absolute_difference_as_percent_of_the_mean_size": 0.6, "mean_absolute_difference_in_changes_between_members_as_percent_of_their_mean_size": 4.0}, "r²SCAN-D4 against ωB97M-V": {"on_each_member's_sign": {"agree": 4, "disagree": 0}, "on_each_pair's_order": {"agree": 6, "disagree": 0}, "mean_difference": 0.085, "mean_absolute_difference_as_percent_of_the_mean_size": 1.1, "mean_absolute_difference_in_changes_between_members_as_percent_of_their_mean_size": 11.5}, "B2GP-PLYP-D3(BJ) against ωB97M-V": {"on_each_member's_sign": {"agree": 4, "disagree": 0}, "on_each_pair's_order": {"agree": 6, "disagree": 0}, "mean_difference": 0.025, "mean_absolute_difference_as_percent_of_the_mean_size": 0.3, "mean_absolute_difference_in_changes_between_members_as_percent_of_their_mean_size": 8.8}, "CCSD(T) against ωB97M-V": {"on_each_member's_sign": {"agree": 4, "disagree": 0}, "on_each_pair's_order": {"agree": 6, "disagree": 0}, "mean_difference": 0.0175, "mean_absolute_difference_as_percent_of_the_mean_size": 0.2, "mean_absolute_difference_in_changes_between_members_as_percent_of_their_mean_size": 5.7}}}, {"quantity": "the adiabatic electron affinity, in eV", "methods_and_checks": ["Single points in PySCF, in a triple-zeta basis with diffuse functions (quadruple zeta for CCSD(T)), on ωB97X-D3(BJ) structures, with a shared spin–orbit shift and, unless the value is vertical, zero-point energy. A member may never have been made. Each ion has the lowest form that any start reached. Other isomers weren't searched for, and may lie lower. The check that follows covers only the members that are marked as within it. On 36 measured adiabatic electron affinities of transition metals' compounds (mostly oxides and carbonyls, with only two halides), ωB97M-V is off by a mean of 0.20 eV (9.8%), which passes the limit of 12% that was set beforehand, as do its trends."], "members": [{"member": "HfH3", "note": "It's within the check. The triplet of HfH3⁻ lies too close to its singlet to be sure of its spin. In the reference determinant of CCSD(T), HfH3⁻ is a mixture of spins (⟨S²⟩ is 0.38, against 0.00 for a pure singlet), which makes CCSD(T) less sure.", "ωB97M-V": 0.44, "PBE0-D3(BJ)": 0.51, "r²SCAN-D4": 0.61, "B2GP-PLYP-D3(BJ)": 0.49, "CCSD(T)": 0.63}, {"member": "HfH2F", "note": "HfH2F keeps 1 imaginary mode, of up to 115i cm⁻¹, which pushing the atoms that way didn't remove. In the reference determinant of CCSD(T), HfH2F⁻ is a mixture of spins (⟨S²⟩ is 0.33, against 0.00 for a pure singlet), which makes CCSD(T) less sure.", "ωB97M-V": 0.62, "PBE0-D3(BJ)": 0.56, "r²SCAN-D4": 0.61, "B2GP-PLYP-D3(BJ)": 0.62, "CCSD(T)": 0.75}, {"member": "HfHF2", "ωB97M-V": 0.86, "PBE0-D3(BJ)": 0.79, "r²SCAN-D4": 0.73, "B2GP-PLYP-D3(BJ)": 0.88, "CCSD(T)": 1.0}, {"member": "HfF3", "ωB97M-V": 1.24, "PBE0-D3(BJ)": 1.12, "r²SCAN-D4": 1.02, "B2GP-PLYP-D3(BJ)": 1.23, "CCSD(T)": 1.33}], "agreement": {"margin": 0.05, "all methods": {"on_each_member's_sign": {"agree": 4, "disagree": 0}, "on_each_pair's_order": {"agree": 5, "disagree": 0, "too_close_to_tell": 1}}, "PBE0-D3(BJ) against ωB97M-V": {"on_each_member's_sign": {"agree": 4, "disagree": 0}, "on_each_pair's_order": {"agree": 5, "disagree": 0, "too_close_to_tell": 1}, "mean_difference": -0.045, "mean_absolute_difference_as_percent_of_the_mean_size": 10.1, "mean_absolute_difference_in_changes_between_members_as_percent_of_their_mean_size": 22.0}, "r²SCAN-D4 against ωB97M-V": {"on_each_member's_sign": {"agree": 4, "disagree": 0}, "on_each_pair's_order": {"agree": 5, "disagree": 0, "too_close_to_tell": 1}, "mean_difference": -0.0475, "mean_absolute_difference_as_percent_of_the_mean_size": 16.8, "mean_absolute_difference_in_changes_between_members_as_percent_of_their_mean_size": 48.9}, "B2GP-PLYP-D3(BJ) against ωB97M-V": {"on_each_member's_sign": {"agree": 4, "disagree": 0}, "on_each_pair's_order": {"agree": 6, "disagree": 0}, "mean_difference": 0.015, "mean_absolute_difference_as_percent_of_the_mean_size": 2.5, "mean_absolute_difference_in_changes_between_members_as_percent_of_their_mean_size": 7.6}, "CCSD(T) against ωB97M-V": {"on_each_member's_sign": {"agree": 4, "disagree": 0}, "on_each_pair's_order": {"agree": 6, "disagree": 0}, "mean_difference": 0.138, "mean_absolute_difference_as_percent_of_the_mean_size": 17.4, "mean_absolute_difference_in_changes_between_members_as_percent_of_their_mean_size": 11.7}}}, {"quantity": "the peak of the total cross section for ionisation by electrons, in Å²", "methods_and_checks": ["The binary-encounter-Bethe (BEB) model, on PySCF's Hartree–Fock orbitals with its threshold moved to DFT's ionisation energy, or on G₀W₀'s levels from ωB97X-D3(BJ). Both have core potentials beyond Ne. On 1 measured peak cross section of a transition metal's compound, BEB on Hartree–Fock's levels is off by 0.30 Å² (2.0%), but that is too few to judge."], "members": [{"member": "HfH3", "BEB on Hartree–Fock's levels": 6.69, "BEB on G₀W₀'s levels": 7.15}, {"member": "HfH2F", "note": "HfH2F keeps 1 imaginary mode, of up to 115i cm⁻¹, which pushing the atoms that way didn't remove.", "BEB on Hartree–Fock's levels": 6.35, "BEB on G₀W₀'s levels": 7.06}, {"member": "HfHF2", "BEB on Hartree–Fock's levels": 6.28, "BEB on G₀W₀'s levels": 7.26}, {"member": "HfF3", "BEB on Hartree–Fock's levels": 6.42, "BEB on G₀W₀'s levels": 7.66}], "agreement": {"BEB on G₀W₀'s levels against BEB on Hartree–Fock's levels": {"on_each_member's_sign": {"agree": 4, "disagree": 0}, "on_each_pair's_order": {"agree": 3, "disagree": 3}, "mean_difference": 0.847, "mean_absolute_difference_as_percent_of_the_mean_size": 13.2, "mean_absolute_difference_in_changes_between_members_as_percent_of_their_mean_size": 200.8}}}, {"quantity": "the mean static electronic polarisability, in Å³", "methods_and_checks": ["ωB97M-V without its VV10 term, in PySCF, with all electrons in x2c-TZVPPall and diffuse functions. The polarisability is the electronic part alone, from the dipole in small static fields. The check that follows covers only the members that are marked as within it. On 16 measured polarisabilities (of hydrides, halides, three metallocenes and OsO4), ωB97M-V is off by a mean of 0.31 Å³ (3.6%), which passes the limit of 6% that was set beforehand, as do its trends."], "members": [{"member": "HfH3", "ωB97M-V": 8.48}, {"member": "HfH2F", "note": "HfH2F keeps 1 imaginary mode, of up to 115i cm⁻¹, which pushing the atoms that way didn't remove.", "ωB97M-V": 7.98}, {"member": "HfHF2", "ωB97M-V": 7.4}, {"member": "HfF3", "ωB97M-V": 6.78}]}]}